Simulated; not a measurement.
{"formula": "MgInCrS4", "space_group": "Imma", "property": "magnetic ground state among collinear orders", "method": {"name": "r²SCAN", "program": "dft", "known_error": "On insulators without a U in our tests, it told rightly whether a magnet has a net moment or is an antiferromagnet in 124 of 135, missed measured ordered moments by 0.4 μB on average, and gave an order to 9 of 22 that really have none. Its competing phases and elements may have used one too. Put on one zero, their energies agreed within 0.13 meV per atom in nine of ten, but about one magnetic run in fifty ended in another state."}, "notes": ["The moments are spins alone, and a site's is that within a sphere whose radius is about 0.4 of its atom's shortest bond.", "A label such as S1 counts that element's sites, in the structure's order."], "caution": "Some of these results are doubtful; see the notes after them.", "structure": {"cell": {"a": 7.335, "b": 7.45, "c": 10.584}, "sites": [["Mg", "4e", 0, 0.25, 0.6246], ["In", "4a", 0, 0, 0], ["Cr", "4c", 0.25, 0.25, 0.25], ["S", "8h", 0, 0.0291, 0.2478], ["S", "8i", 0.2428, 0.25, 0.0199]], "relaxed_in": "r²SCAN", "starting_structure": "a calculated one from the Materials Project"}, "values": {"magnetic_order": "antiferromagnetic", "kind_of_order_is_decided_in_this_method": true, "net_moment_μB_per_formula_unit": 0.0, "site_moments_μB": {"Cr": [2.79, -2.79], "S1": [0.06, -0.06]}, "list_of_orders": [{"order": "the ground state's order (spins opposed in none of the Cr–Cr pairs at 3.67 Å, all at 6.47 Å and 4/5 at 7.44 Å)", "energy_meV_per_magnetic_atom": -8.6}, {"order": "spins opposed in none of the Cr–Cr pairs at 3.67 Å, half at 6.47 Å and 3/5 at 7.44 Å", "energy_meV_per_magnetic_atom": -4.7}, {"order": "parallel spins", "energy_meV_per_magnetic_atom": 0}, {"order": "spins opposed in half of the Cr–Cr pairs at 3.67 Å, half at 6.47 Å and 3/5 at 7.44 Å", "energy_meV_per_magnetic_atom": 4.0}, {"order": "spins opposed in all of the Cr–Cr pairs at 3.67 Å, half at 6.47 Å and 3/5 at 7.44 Å", "energy_meV_per_magnetic_atom": 18.1}]}, "ground_state": {"method": "r²SCAN", "program": "dft", "energy_above_hull_meV_per_atom": 24}, "notes_on_the_results": {"notes": ["By their coarse meshes of k-points, the list's energies can be several meV off.", "Spins are parallel out to 3.67 Å, and opposed in all of the Cr–Cr pairs at 6.47 Å and in none at 7.33 Å. The spins form alternating (001) layers, 5.3 Å apart.", "This is the lowest state found from nine collinear starts. The list's distances and energies, per Cr, are from rougher runs with fewer k-points, on the structure relaxed from parallel spins. With the full k-points, and relaxed only where that promised a gain, this state lies 8.6 meV per Cr below parallel spins. Relaxing this order promised next to no gain, so its structure is the one to which the parallel start relaxed. The list leaves out further states, from +4.7 up.", "Without a U, the gap in r²SCAN of a compound with moments on an open d shell can be several times too narrow."]}}